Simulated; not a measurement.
{"material": "amorphous SiO₂/largely crystalline HfO₂ with an oxide layer of 75% Li and 25% Sr", "family": "dipole layers between amorphous silica and largely crystalline hafnia", "design": {"dopant": "Sr", "codopant": "Li", "share": 75}, "added_cations_1e14_per_cm2": {"Li": 5.44, "Sr": 1.81}, "method": "Learned potentials made this structure. NEP89 quenched the two films, and PET-MAD relaxed them, and then, with every mass set to 25 u, melted the middle of the stack at 5000 K, held it at 3200 K for 4.5 ps, cooled it to 1400 K in 9 ps and then to 100 K, and relaxed it. r²SCAN at 500 eV (PAW, Γ point, dipole correction) then relaxed it for up to 12 steps, towards 0.12 eV/Å. Atoms tagged 0 stayed where the potentials put them, and those tagged 2 moved as one body. The undoped stacks' and crystalline oxides' values were calculated beforehand in the DFT code, with the same PAW files. A threshold shift is the vacuum step of a blank, which is the same stack with a layer of HfO₂, less this stack's.", "check_against_measurements": "This method missed its check: for six elements, differences between mean shifts were 0.32 V off, where 0.25 was allowed and predicting no change gives 0.44. That supports a large change's direction, and not its size. The other quantities are unchecked. No measured shift was compared for Li. Measured with Sr alone, in other stacks: the most negative of five caps of unknown dose (Kirsch et al., Applied Physics Letters, 2008), whose shifts were 0.25 to 0.6 V in size (Sivasubramani et al., VLSI Symposium 2007).", "limits": "There is no silicon channel, gate metal or fixed charge, and the layer was put at the interface by hand. The potentials have no explicit long-range electrostatics. PET-MAD's energies favour large dipoles more than r²SCAN's do, so it probably exaggerates differences between layers. The slab's free faces can set its gap. The melt's height is fixed by an assumed volume for each oxide, which the added thickness mostly repeats.", "note": "This is one small glass. Its step scatters from glass to glass by 0.6 to 1.2 V, depending on the layer, so only the mean of many is a prediction. A state's shares are as the DFT code divides it among the atoms, and another division would give other shares.", "zero_of_the_shifts": "The blank only adds HfO₂ to HfO₂, which should shift nothing, yet its vacuum step lies 0.26 ± 0.05 V from that of the stack with no layer, for an unknown cause. So the zero of these shifts is unsure by about that much, and those from the blank were mostly more negative than the measured ones.", "threshold_shift_of_all_cells_V": {"mean": -1.035, "standard_error": 0.076, "cells": 128, "mean_from_the_stack_with_no_layer": -0.77}, "r2SCAN": {"vacuum_step_hafnia_less_silica_eV": -1.286, "slab_gap_eV": 3.65, "highest_filled_state_shares": {"O": 0.94, "Si": 0.04, "Hf": 0.0, "Li": 0.03, "Sr": 0.0}, "lowest_empty_state_shares": {"O": 0.4, "Si": 0.0, "Hf": 0.6, "Li": 0.0, "Sr": 0.0}, "threshold_shift_V": -0.299, "largest_force_left_eV_per_angstrom": 0.078, "dopants": {"Li": {"effective_coordination_number": 2.82, "oxygen_bond_angstrom": 1.921, "share_of_its_oxygens_on_Si": 0.71, "share_of_its_oxygens_on_Hf": 0.36}, "Sr": {"effective_coordination_number": 5.59, "oxygen_bond_angstrom": 2.569, "share_of_its_oxygens_on_Si": 0.54, "share_of_its_oxygens_on_Hf": 0.62}}, "Si_O_Si_bridges": 42, "oxygens_on_one_Si": 12, "O_O_bonds": 0}, "structure_from_the_learned_potentials": {"cell_angstrom": [10.5, 10.5, 28.0], "elements": "O O Si O O O O Si O O O Si O O O Si O Si Si O O O O O O O Si O Si Si O O O Si O O Si O Si O Si O O O O Si O O Si O Si O O O O Si O O Si O O Si Si O O Si Si O Si Si O O O Hf O Hf O Hf Hf Hf Hf Hf O O O O O Hf O O O O O O O Hf O Hf O Hf O Hf O O Hf O Hf O Hf O O O Hf O O O O Hf O O O O O Hf O Hf Hf O O O Hf O Hf O O O O Hf O Hf O O O O O Li Li Li Sr O O Sr Li Li O O Li", "tags": "0111011001111001111101001101100101010000011001100000110001111011000011011112221212222212111212112221222111221211112221221212112112111111222221211111111111111", "positions_angstrom": [[8.967, 6.445, 8.451], [9.262, 8.946, 13.196], [1.905, 3.984, 12.16], [5.049, 6.799, 9.974], [9.405, 0.626, 8.338], [0.329, 4.115, 12.643], [9.28, 4.8, 10.585], [9.169, 3.607, 6.582], [5.308, 5.463, 5.624], [6.277, 5.322, 11.646], [9.979, 6.608, 12.303], [9.585, 5.069, 12.163], [4.396, 1.355, 14.241], [7.286, 8.563, 8.215], [1.901, 3.538, 7.864], [0.057, 7.96, 12.936], [1.009, 8.577, 11.723], [2.038, 4.358, 9.257], [0.782, 9.369, 10.283], [2.374, 9.368, 9.67], [4.008, 9.13, 7.704], [3.605, 4.768, 9.433], [6.119, 5.39, 8.056], [0.86, 5.498, 9.125], [3.645, 0.486, 11.836], [1.55, 10.224, 16.568], [3.455, 10.267, 8.7], [6.739, 2.859, 12.747], [3.143, 1.233, 13.198], [6.698, 5.622, 6.504], [3.082, 10.198, 5.542], [0.994, 7.709, 14.207], [2.336, 0.606, 7.876], [8.67, 10.0, 14.251], [7.866, 4.524, 6.157], [0.468, 0.401, 10.513], [9.377, 0.523, 6.711], [7.292, 7.122, 6.149], [1.704, 3.716, 6.262], [3.676, 7.601, 5.409], [1.979, 0.696, 6.281], [2.434, 2.681, 13.014], [8.339, 4.81, 13.156], [3.804, 6.419, 7.588], [4.608, 0.813, 9.222], [1.043, 0.632, 15.245], [6.226, 0.73, 11.318], [8.884, 2.026, 6.258], [8.414, 7.812, 9.126], [9.402, 3.874, 8.168], [4.685, 5.792, 8.78], [0.396, 0.261, 6.133], [1.693, 3.471, 10.574], [4.544, 2.828, 11.042], [2.661, 4.949, 5.699], [9.754, 5.168, 9.072], [0.123, 4.007, 5.9], [2.812, 5.264, 12.341], [6.744, 4.458, 12.98], [5.613, 7.83, 12.33], [7.596, 7.422, 10.485], [7.172, 8.71, 6.581], [7.35, 1.477, 12.23], [5.803, 7.268, 16.788], [8.358, 9.813, 6.212], [4.127, 9.036, 6.088], [3.829, 6.07, 6.006], [2.122, 2.226, 5.705], [6.189, 6.931, 11.178], [4.77, 1.313, 10.832], [5.762, 9.239, 5.915], [9.864, 8.618, 9.602], [8.776, 1.488, 11.61], [7.453, 3.23, 17.272], [7.449, 6.971, 18.693], [3.936, 9.454, 21.057], [0.434, 5.573, 22.537], [2.183, 1.618, 22.16], [4.107, 8.407, 17.034], [7.431, 4.21, 21.067], [5.66, 5.786, 18.47], [2.184, 6.87, 22.165], [9.174, 5.62, 20.585], [7.436, 8.018, 22.591], [9.172, 0.37, 20.574], [0.434, 8.016, 22.587], [3.801, 9.678, 18.741], [0.433, 4.207, 21.062], [7.442, 9.759, 18.938], [2.216, 7.524, 16.816], [5.92, 4.546, 16.905], [5.686, 8.34, 20.776], [9.26, 9.755, 17.182], [2.182, 5.619, 20.581], [9.24, 7.303, 16.893], [0.401, 8.452, 17.326], [7.431, 2.765, 22.589], [7.433, 9.456, 21.057], [9.18, 3.094, 20.773], [7.554, 8.498, 17.316], [9.183, 8.34, 20.773], [0.432, 9.455, 21.058], [7.428, 0.323, 22.531], [0.415, 4.444, 18.914], [5.773, 0.093, 15.118], [0.567, 9.685, 18.952], [9.179, 1.619, 22.159], [5.682, 3.093, 20.775], [2.189, 0.598, 18.481], [5.685, 5.622, 20.583], [5.797, 4.754, 14.218], [7.576, 9.328, 15.288], [9.198, 5.879, 18.47], [1.846, 4.734, 16.711], [3.935, 0.32, 22.53], [2.185, 3.09, 20.77], [0.434, 2.763, 22.582], [9.157, 0.712, 18.491], [5.681, 0.37, 20.571], [3.934, 8.015, 22.587], [7.48, 4.442, 18.945], [2.184, 8.34, 20.773], [5.76, 9.811, 17.068], [5.685, 6.869, 22.17], [6.098, 1.726, 16.43], [0.313, 3.333, 17.156], [5.681, 1.616, 22.16], [0.495, 6.96, 18.69], [3.912, 4.544, 18.935], [0.425, 0.322, 22.53], [5.589, 0.761, 18.442], [3.821, 1.681, 18.078], [2.275, 5.795, 18.421], [9.99, 0.297, 14.814], [4.351, 9.162, 15.106], [0.558, 1.784, 18.525], [7.43, 5.573, 22.547], [9.182, 6.87, 22.169], [3.93, 2.762, 22.589], [3.934, 4.207, 21.064], [2.18, 0.368, 20.577], [7.454, 0.527, 13.666], [3.933, 5.572, 22.539], [3.985, 6.978, 18.522], [7.322, 1.809, 18.737], [1.484, 6.335, 15.371], [0.569, 1.278, 8.891], [4.403, 4.576, 11.356], [4.102, 3.377, 15.718], [1.275, 2.153, 15.755], [1.979, 0.317, 13.932], [3.328, 8.048, 12.812], [6.206, 5.908, 15.5], [0.04, 1.723, 11.7], [9.119, 2.061, 16.94], [9.131, 4.539, 16.914], [9.029, 0.459, 10.064]]}, "structure_after_r2SCAN": {"cell_angstrom": [10.5, 10.5, 28.0], "elements": "O O Si O O O O Si O O O Si O O O Si O Si Si O O O O O O O Si O Si Si O O O Si O O Si O Si O Si O O O O Si O O Si O Si O O O O Si O O Si O O Si Si O O Si Si O Si Si O O O Hf O Hf O Hf Hf Hf Hf Hf O O O O O Hf O O O O O O O Hf O Hf O Hf O Hf O O Hf O Hf O Hf O O O Hf O O O O Hf O O O O O Hf O Hf Hf O O O Hf O Hf O O O O Hf O Hf O O O O O Li Li Li Sr O O Sr Li Li O O Li", "tags": "0111011001111001111101001101100101010000011001100000110001111011000011011112221212222212111212112221222111221211112221221212112112111111222221211111111111111", "positions_angstrom": [[8.967, 6.445, 8.451], [9.282, 8.878, 12.846], [1.778, 3.868, 12.158], [5.042, 6.891, 9.905], [9.405, 0.626, 8.338], [0.188, 3.892, 12.624], [9.272, 4.854, 10.59], [9.169, 3.607, 6.582], [5.308, 5.463, 5.624], [6.287, 5.253, 11.372], [10.196, 6.428, 12.478], [9.557, 4.999, 12.179], [4.485, 1.347, 14.022], [7.286, 8.563, 8.215], [1.901, 3.538, 7.864], [0.093, 7.909, 12.902], [1.082, 8.423, 11.679], [2.036, 4.368, 9.247], [0.807, 9.294, 10.282], [2.404, 9.338, 9.675], [4.008, 9.13, 7.704], [3.594, 4.798, 9.482], [6.119, 5.39, 8.056], [0.86, 5.498, 9.125], [3.847, 0.362, 11.696], [1.73, 10.051, 16.136], [3.455, 10.267, 8.7], [6.824, 2.853, 12.664], [3.25, 1.165, 12.99], [6.698, 5.622, 6.504], [3.082, 10.198, 5.542], [0.825, 7.881, 14.344], [2.336, 0.606, 7.876], [8.793, 9.973, 13.915], [7.866, 4.524, 6.157], [0.496, 0.317, 10.558], [9.377, 0.523, 6.711], [7.292, 7.122, 6.149], [1.704, 3.716, 6.262], [3.676, 7.601, 5.409], [1.979, 0.696, 6.281], [2.318, 2.464, 12.79], [8.223, 4.914, 13.09], [3.804, 6.419, 7.588], [4.608, 0.813, 9.222], [1.21, 0.475, 14.868], [6.387, 0.813, 11.088], [8.884, 2.026, 6.258], [8.414, 7.812, 9.126], [9.402, 3.874, 8.168], [4.685, 5.792, 8.78], [0.396, 0.261, 6.133], [1.644, 3.474, 10.539], [4.539, 2.803, 11.111], [2.661, 4.949, 5.699], [9.754, 5.168, 9.072], [0.123, 4.007, 5.9], [2.632, 5.14, 12.538], [6.671, 4.451, 12.758], [5.7, 7.734, 12.31], [7.627, 7.425, 10.484], [7.172, 8.71, 6.581], [7.49, 1.562, 12.013], [6.026, 7.156, 16.352], [8.358, 9.813, 6.212], [4.127, 9.036, 6.088], [3.829, 6.07, 6.006], [2.122, 2.226, 5.705], [6.205, 6.896, 11.086], [4.875, 1.332, 10.757], [5.762, 9.239, 5.915], [9.881, 8.594, 9.599], [8.882, 1.704, 11.353], [7.722, 3.074, 16.853], [7.679, 6.84, 18.272], [4.187, 9.311, 20.58], [0.686, 5.43, 22.06], [2.434, 1.475, 21.684], [4.338, 8.274, 16.65], [7.683, 4.067, 20.59], [5.922, 5.657, 18.002], [2.436, 6.727, 21.688], [9.426, 5.477, 20.109], [7.688, 7.875, 22.115], [9.423, 0.227, 20.097], [0.685, 7.873, 22.111], [4.027, 9.537, 18.326], [0.685, 4.064, 20.586], [7.729, 9.616, 18.476], [2.54, 7.306, 16.331], [6.257, 4.448, 16.424], [5.938, 8.197, 20.3], [9.501, 9.577, 16.661], [2.434, 5.476, 20.105], [9.37, 7.119, 16.395], [0.608, 8.222, 16.619], [7.683, 2.622, 22.113], [7.685, 9.313, 20.581], [9.432, 2.951, 20.297], [7.77, 8.352, 16.878], [9.434, 8.197, 20.297], [0.684, 9.312, 20.582], [7.68, 0.18, 22.055], [0.67, 4.318, 18.457], [5.926, 0.033, 14.78], [0.78, 9.517, 18.446], [9.431, 1.476, 21.683], [5.934, 2.95, 20.299], [2.377, 0.41, 18.028], [5.937, 5.479, 20.107], [5.556, 4.763, 13.834], [7.702, 9.274, 14.908], [9.43, 5.748, 17.99], [2.088, 4.576, 16.254], [4.187, 0.177, 22.054], [2.437, 2.948, 20.294], [0.686, 2.62, 22.106], [9.432, 0.507, 18.019], [5.932, 0.228, 20.095], [4.186, 7.872, 22.111], [7.733, 4.304, 18.493], [2.436, 8.197, 20.296], [5.968, 9.699, 16.68], [5.937, 6.726, 21.693], [6.319, 1.629, 16.055], [0.551, 3.192, 16.733], [5.933, 1.473, 21.684], [0.724, 6.817, 18.089], [4.175, 4.39, 18.41], [0.677, 0.18, 22.053], [5.814, 0.663, 18.021], [4.025, 1.524, 17.63], [2.519, 5.684, 17.94], [10.157, 0.254, 14.365], [4.498, 9.138, 14.748], [0.799, 1.649, 18.101], [7.682, 5.43, 22.071], [9.434, 6.728, 21.693], [4.182, 2.62, 22.113], [4.185, 4.064, 20.588], [2.432, 0.225, 20.101], [7.622, 0.532, 13.359], [4.185, 5.43, 22.062], [4.244, 6.849, 18.133], [7.583, 1.66, 18.313], [1.891, 6.052, 14.798], [0.568, 1.237, 8.927], [4.294, 4.553, 11.548], [4.254, 3.292, 15.56], [1.508, 1.977, 15.371], [2.166, 0.086, 13.6], [3.491, 8.354, 12.56], [6.345, 5.838, 15.049], [0.135, 1.719, 11.686], [9.371, 1.892, 16.505], [9.388, 4.381, 16.464], [9.088, 0.397, 10.045]]}, "run_times": ["melt and quench of 2 cells with the learned potential PET-MAD, 64 runs (157 atoms): 3,216 to 5,076 s each on 4 vCPUs (AMD EPYC).", "r²SCAN relaxation, 128 runs (157 atoms): 80 to 782 s each on 16 vCPUs (AMD EPYC, Intel Xeon).", "HSE06 single point, 4 runs (157 atoms): 375 to 654 s each on 16 vCPUs (AMD EPYC)."]}